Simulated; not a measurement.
{"formula": "PdCrO2", "space_group": "R-3m", "property": "the elastic constants, and the bulk, shear and Young's moduli, in HSE06+D3", "method": {"name": "small strains in HSE06, starting from the crystal as relaxed in HSE06+D3", "program": "dft", "run_in": "HSE06+D3", "by_quantity": ["bulk modulus: HSE06+D3, Hill's mean"], "in_general": "The crystal is relaxed in HSE06, with D3 dispersion if its ground state is in HSE06+D3 or has layers, chains or molecules, and strained slightly along each independent direction, in its magnetic order. Each cell's atoms are relaxed on a coarse k-mesh, and r²SCAN's change of stress on a fine one corrects for that, except in magnetic, correlated or nearly gapless insulators. The moduli are Hill's means at 0 K. The DFT code relaxes the crystal and each strained cell's atoms, and gives the stresses. Our own scripts combine them and fit the constants.", "caveats": ["Those differ slightly, which adds to the error of any difference between the runs, and can by itself fail a check."]}, "structure": {"cell": {"a": 2.901, "c": 17.916}, "sites": [["Pd", "3a", 0, 0, 0], ["Cr", "3b", 0, 0, 0.5], ["O", "6c", 0, 0, 0.1104]], "relaxed_in": "HSE06+D3", "starting_structure": "a calculated one from the Materials Project"}, "values": {"bulk_modulus_in_HSE06+D3_in_GPa": 204, "shear_modulus_in_HSE06+D3_in_GPa": 81, "Young's_modulus_in_HSE06+D3_in_GPa": 215}, "notes_on_the_results": {"notes": ["The DFT code strained the relaxed crystal in HSE06+D3. Its largest moment is 2.40 μB. Its stresses are corrected for a coarse k-mesh by runs of r²SCAN+rVV10. r²SCAN+rVV10 has next to no gap there, so a second coarse mesh checks that correction.", "Elastic constants in GPa (atoms relaxed under strains of about 2%, x along a and y in the plane of a and b, averaged over magnetic domains): C₁₁ = 282, C₁₂ = 108, C₁₃ = 144, C₃₃ = 612, C₄₄ = 51.3, C₁₄ = −5.8.", "A polycrystal, by Hill's mean: bulk modulus 204 GPa, shear modulus 81.1 GPa, Young's modulus 215 GPa, Poisson's ratio 0.32.", "With 36 k-points on the coarse mesh in place of 24, the bulk and shear moduli are 204 and 77.1 GPa, and single strains' stiffnesses move by up to 14%.", "Held at HSE06+D3's lattice and not its own, and with its atoms relaxed, r²SCAN+rVV10 gives a bulk modulus of 211 GPa and a shear modulus of 69.4 GPa."], "on_the_method": {"caveats": ["The DFT code strained the relaxed crystal in HSE06+D3. Its largest moment is 2.40 μB. Its stresses are corrected for a coarse k-mesh by runs of r²SCAN+rVV10.", "With 36 k-points on the coarse mesh in place of 24, the bulk and shear moduli are 204 and 77.1 GPa, and single strains' stiffnesses move by up to 14%."]}}, "run_times": {"this_calculation": ["r²SCAN+rVV10 relaxation in a fixed cell for the elastic constants, 9 runs (16 atoms, 891 k-points, spin-polarised): from 93 s (4 steps) to 5.7 min (5 steps) on 16 vCPUs (AMD EPYC), summing to 32 min.", "HSE06+D3 relaxation in a fixed cell for the elastic constants, 9 runs (16 atoms, 24 k-points, spin-polarised): from 1.9 min to 6.0 min (both of those: 3 steps) on 16 vCPUs, summing to 33 min.", "r²SCAN+rVV10 single point for the elastic constants, 14 runs (16 atoms, spin-polarised): from 10 s (24 k-points) to 15 s (36 k-points) on 4 vCPUs (Intel Xeon), summing to 2.8 min.", "r²SCAN+rVV10 single point for the elastic constants, 3 runs (16 atoms, 36 k-points, spin-polarised): 5 to 6 s each on 16 vCPUs (AMD EPYC), summing to 17 s.", "r²SCAN+rVV10 single point for the elastic constants, 9 runs (16 atoms, 891 k-points, spin-polarised): 28 to 66 s each on 16 vCPUs (AMD EPYC), summing to 6.7 min.", "HSE06+D3 single point for the elastic constants, 8 runs (16 atoms, 36 k-points, spin-polarised): 74 s to 2.1 min each on 16 vCPUs (AMD EPYC), summing to 13 min.", "Together these used 23 vCPU-hours."]}}